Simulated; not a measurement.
{"reaction": "GaBr3 + HF → GaFBr2 + HBr", "what": "Exchange of Br in gallium tribromide with HF, in the gas", "about": "Each species is calculated as one uncharged molecule in vacuum, in its lowest form found, whatever its form in a real solid, liquid or vapour. Molecules are chosen to fill series, and some have never been made.", "series": ["Exchange of Br in MBr3 with HF, in the gas", "Exchange of X in GaX3 with HF, in the gas", "Exchange of Br in GaBr3 with a co-reactant, in the gas"], "method": {"program": "The DFT code, in Gaussian basis sets, with all electrons and scalar relativity (X2C).", "structures": "Shapes, conformers and spins were searched with the learned potential OrbMol-v2. The lowest few of each spin were then relaxed in PBE0-D3(BJ), which also gave the harmonic vibrations. That used x2c-TZVPPall on C and H, and the energies' basis on other atoms.", "energies": "Single points on those structures, each with a search for lower electronic states, in x2c-TZVPPall (quadruple zeta from K on) with added diffuse functions, and with no counterpoise correction. Open shells are unrestricted, and so is a singlet where that lowers it. Each species has the spin that is lowest in ωB97M-V, which is the main method. ωB97M(2) is a double hybrid.", "CCSD(T)": "On restricted Hartree–Fock orbitals, in x2c-TZVPPall, plus MP2's change on going to x2c-QZVPPall with added diffuse functions. Hf to Hg instead have cc-pwCVTZ-PP and cc-pwCVQZ-PP, with core potentials. The valence is correlated, with any shells just under it, and the rest is frozen. It isn't extrapolated to a complete basis.", "thermal_terms": "An ideal gas at 1 bar, of rigid rotors with PBE0-D3(BJ)'s unscaled harmonic vibrations. The entropy of modes under about 100 cm⁻¹ is damped by Grimme's formula. Only one conformer counts, so entropies and free energies of floppy molecules are rough. All the methods share these terms, and the spin–orbit shift.", "charges_and_bond_orders": "Intrinsic charges and spin populations come from the DFT code's own form of intrinsic atomic orbitals, and bond orders are Wiberg–Mayer indices in similar orbitals.", "spin_orbit_coupling": "Only degenerate radicals' first-order lowering is counted, from their PBE0 orbitals, or for a free atom from the DFT code's built-in PBE atom."}, "check_against_measurements": "On 30 measured exchange enthalpies (nearly all the mean, per ligand, of replacing all of a centre's halides, methyls or hydrides with HF or water), ωB97M-V is off by a mean of 5 kJ/mol (11%), and passes the marks that were set beforehand. Its changes between like molecules are 19% off, and 58 of the 58 clear ones have the right sign. The other methods' mean errors are PBE0-D3(BJ) 15% on 32, r²SCAN-D4 10% on 32, ωB97M(2) 9.7%, CCSD(T) 7.6%. Cases that the two ωB97M functionals were probably fitted to don't count for those.", "check_of_the_search": "Of 139 random reactions that were searched again, with 2.5 times the effort and other random starts, 0 of 263 species and 2 of 32 saddles came out over 4 kJ/mol lower. The largest fall in a barrier was 41 kJ/mol (13%). The reaction enthalpies moved by a mean of 0.1 kJ/mol (0.04%). That leaves out 1 whose repeat hadn't ended.", "products_less_reactants": {"enthalpy_at_298_K_kJ_per_mol": {"ωB97M-V": 39.8, "PBE0-D3(BJ)": 47.7, "r²SCAN-D4": 37.3, "ωB97M(2)": 41.6, "CCSD(T)": 44.6}, "agreement": "The 5 values agree on its sign. They span 10 kJ/mol, or 26% of ωB97M-V's.", "its_parts_kJ_per_mol": {"ωB97M-V electronic energy": 47.0, "spin–orbit shift": 0.0, "PBE0-D3(BJ) zero-point energy": -5.8, "heating to 298 K": -1.4}, "PBE0-D3(BJ)_entropy_at_298_K_J_per_mol_K": 15, "ωB97M-V_Gibbs_energy_at_1_bar_kJ_per_mol": {"298 K": 35, "500 K": 32, "700 K": 28}, "D3(BJ)_dispersion's_part_of_PBE0's_value_kJ_per_mol": 4.1}, "barrier": {"path": "One step, in the reactant's spin, in which one molecule of the co-reactant binds to the centre, and passes a hydrogen to the leaving ligand's donor atom. No other mechanism was searched, and one may be faster. Any complex of the two reactants isn't calculated here. Where a Lewis acid meets a base such as NH3 or H2O, the barrier from their complex can be higher by 100 kJ/mol or more.", "search": "It's the lowest found in 16 tries with the learned potential OrbMol-v2, refined in PBE0-D3(BJ). It was followed downhill to both sides in PBE0-D3(BJ) too.", "check_against_measurements": "This kind of step is unchecked, as the check had no such case. A check on 9 measured activation energies (of β-hydride elimination from alkyls of B, Al and Ga, and of the decay of SiH4, Si2H6 and GeH4) missed its marks, as only 5 gave a saddle in PBE0. With ωB97M-V added for such saddles, 9 of the same cases give one, and ωB97M-V is off by a mean of 10 kJ/mol (6.3%), and most on Si2H6, whose saddle lies under its products. Its changes between like molecules are 83% off, and too few are clear for a verdict.", "notes": ["In enthalpy the saddle lies below the separate products, so parting those takes more than this barrier."], "from_the_separate_reactants_to_the_saddle_without_tunnelling": {"enthalpy_at_298_K_kJ_per_mol": {"ωB97M-V": 20.3, "PBE0-D3(BJ)": 19.4, "r²SCAN-D4": 4.8, "ωB97M(2)": 22.9, "CCSD(T)": 26.2}, "agreement": "The 5 values agree on its sign. They span 21 kJ/mol, or 106% of ωB97M-V's.", "its_parts_kJ_per_mol": {"ωB97M-V electronic energy": 29.6, "spin–orbit shift": 0.0, "PBE0-D3(BJ) zero-point energy": -4.5, "heating to 298 K": -4.9}, "PBE0-D3(BJ)_entropy_at_298_K_J_per_mol_K": -133, "ωB97M-V_Gibbs_energy_at_1_bar_kJ_per_mol": {"298 K": 60, "500 K": 88, "700 K": 115}, "D3(BJ)_dispersion's_part_of_PBE0's_value_kJ_per_mol": -5.0}, "saddle_in_PBE0-D3(BJ)": {"imaginary_wavenumber_cm⁻¹": 323, "breaking": [{"bond": "F–H", "length_Å": 1.444, "order": 0.18}, {"bond": "Ga–Br", "length_Å": 2.615, "order": 0.44}], "forming": [{"bond": "Br–H", "length_Å": 1.53, "order": 0.72}, {"bond": "Ga–F", "length_Å": 1.835, "order": 0.48}], "moving_hydrogen's_intrinsic_charge_e": 0.27, "centre's_intrinsic_charge_e": 0.79, "atoms_Å": "Ga 0.000 0.000 0.000; Br -0.030 -1.590 -1.589; Br -0.680 2.123 -0.295; Br -1.083 -0.950 2.182; F 1.404 -0.162 1.171; H 0.417 -0.659 2.100"}}, "rates": {"method": "Transition-state theory for this one path, with no tunnelling or recrossing, for a free precursor molecule in 100 Pa of the co-reactant. It's capped where the step or its reverse would outrun the collisions of hard spheres 5 Å across. Where the two bind by over about 90 kJ/mol, most of the precursor can be held as their complex, and reacts more slowly than this. It's the forward rate alone, in the high-pressure limit, so a small molecule at a reactor's pressure can be far slower, and a surface far faster. The rates aren't checked against measurements, and an error of 10 kJ/mol changes one 8-fold at 300 °C. The methods share their entropies, whose error can be tenfold too, and isn't in the spread.", "200 °C": {"log10_of_the_rate_per_s": {"ωB97M-V": 0.7, "PBE0-D3(BJ)": 0.8, "r²SCAN-D4": 2.4, "ωB97M(2)": 0.4, "CCSD(T)": 0.1}, "spread_across_methods_in_powers_of_ten": 2.4, "in_ωB97M-V": {"set_by": "the saddle", "ΔH_kJ_per_mol": 20, "log10_of_the_prefactor_of_exp(−ΔH/RT)_per_s": 2.9}}, "300 °C": {"log10_of_the_rate_per_s": {"ωB97M-V": 1.2, "PBE0-D3(BJ)": 1.2, "r²SCAN-D4": 2.6, "ωB97M(2)": 0.9, "CCSD(T)": 0.6}, "spread_across_methods_in_powers_of_ten": 2.0, "in_ωB97M-V": {"set_by": "the saddle", "ΔH_kJ_per_mol": 20, "log10_of_the_prefactor_of_exp(−ΔH/RT)_per_s": 3.0}}, "400 °C": {"log10_of_the_rate_per_s": {"ωB97M-V": 1.5, "PBE0-D3(BJ)": 1.5, "r²SCAN-D4": 2.7, "ωB97M(2)": 1.3, "CCSD(T)": 1.0}, "spread_across_methods_in_powers_of_ten": 1.7, "in_ωB97M-V": {"set_by": "the saddle", "ΔH_kJ_per_mol": 20, "log10_of_the_prefactor_of_exp(−ΔH/RT)_per_s": 3.0}}}, "species": [{"species": "GaBr3", "name": "gallium tribromide", "formula": "Br3Ga", "spin": "singlet", "starts_relaxed": {"by the learned potential": 16, "by DFT, until clearly higher": 3}, "in_PBE0-D3(BJ)": {"bonds_to_the_centre": [{"ligand": "Br", "count": 3, "distances_Å": {"Ga–Br": 2.251}, "bond_order": 1.05, "relaxed_force_constant_N_per_m": 221, "ligand's_intrinsic_charge_e": -0.2}], "angles_degrees": {"Br–Ga–Br": [120]}, "centre's_charge_e": {"intrinsic": 0.61, "Bader": 1.4}, "dipole_moment_D": 0.0, "highest_filled_level_eV": -8.67, "orbital_gap_eV": 6.29, "zero_point_energy_kJ_per_mol": 7.2, "entropy_at_298_K_J_per_mol_K": 355, "strongest_harmonic_infrared_bands_[cm⁻¹,km/mol]": [[111, 4], [349, 129]], "atoms_Å": "Ga 0.000 0.000 0.000; Br 0.598 -1.378 -1.676; Br -0.030 2.226 -0.329; Br -0.569 -0.849 2.005"}}, {"species": "HF", "name": "hydrogen fluoride", "formula": "HF", "smiles": "F", "spin": "singlet"}, {"species": "GaFBr2", "name": "dibromofluorogallium", "formula": "Br2FGa", "spin": "singlet", "starts_relaxed": {"by the learned potential": 16, "by DFT, until clearly higher": 3}, "in_PBE0-D3(BJ)": {"bonds_to_the_centre": [{"ligand": "F", "count": 1, "distances_Å": {"Ga–F": 1.729}, "bond_order": 0.69, "relaxed_force_constant_N_per_m": 435, "ligand's_intrinsic_charge_e": -0.54}, {"ligand": "Br", "count": 2, "distances_Å": {"Ga–Br": 2.238}, "bond_order": 1.08, "relaxed_force_constant_N_per_m": 232, "ligand's_intrinsic_charge_e": -0.2}], "angles_degrees": {"Br–Ga–Br": [125], "Br–Ga–F": [118]}, "centre's_charge_e": {"intrinsic": 0.95, "Bader": 1.62}, "dipole_moment_D": 1.23, "highest_filled_level_eV": -8.99, "orbital_gap_eV": 6.65, "zero_point_energy_kJ_per_mol": 10.3, "entropy_at_298_K_J_per_mol_K": 345, "strongest_harmonic_infrared_bands_[cm⁻¹,km/mol]": [[140, 15], [155, 19], [268, 4], [365, 81], [706, 96]], "atoms_Å": "Ga 0.000 0.000 0.000; F 0.459 -1.056 -1.290; Br -0.003 2.201 -0.407; Br -0.549 -0.930 1.961"}}, {"species": "HBr", "name": "hydrogen bromide", "formula": "HBr", "smiles": "Br", "spin": "singlet"}], "run_times": ["search over shapes, conformers and spins, with the learned potential OrbMol-v2, 4 runs (2 to 4 atoms): 10 to 18 s each on 4 vCPUs (AMD EPYC, Intel Xeon).", "PBE0-D3(BJ) relaxations and vibrations, in the DFT code, 4 runs (2 to 4 atoms): 4 to 244 s each on 4 vCPUs (AMD EPYC).", "single points in four functionals, with PBE0's charges and bond orders, in the DFT code, 5 runs (2 to 6 atoms): 9 to 123 s each on 4 vCPUs (AMD EPYC).", "CCSD(T) in a triple-zeta basis, and MP2 in a quadruple-zeta one, in the DFT code, 2 runs (4 to 6 atoms): 26 to 54 s each on 16 vCPUs (AMD EPYC).", "CCSD(T) in a triple-zeta basis, and MP2 in a quadruple-zeta one, in the DFT code, 2 runs (2 atoms): 3 s each on 4 vCPUs (AMD EPYC).", "CCSD(T) in a triple-zeta basis, and MP2 in a quadruple-zeta one, in the DFT code (4 atoms): 25 s on 8 vCPUs (AMD EPYC).", "search for the saddle point, with the learned potential OrbMol-v2 (6 atoms): 56 s on 4 vCPUs (AMD EPYC).", "PBE0-D3(BJ) saddle search and vibrations, in the DFT code (6 atoms): 649 s on 4 vCPUs (AMD EPYC)."]}